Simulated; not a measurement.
{"formula": "HgBeSe2", "space_group": "Pna2_1", "property": "point defect", "of": {"defect": "Ni on Hg's site"}, "method": {"name": "HSE06 supercell at one k-point, with the atoms held where r²SCAN left them after a search in PBEsol, and corrected for its size", "program": "VASP 6.6.1, with our DFT code for the band gap and the permittivities, and pydefect 0.10.1 for the correction", "known_error": "Twelve levels of V to Ni in five semiconductors, none an oxide or halide, lay 0.2 eV too near the valence band on average and up to 0.75."}, "notes": ["Charges from +4 to −4 were calculated, in a supercell of 48 atoms whose images lie 9.5 Å apart. There, at one mean-value k-point, away from Γ, VASP relaxed 48 defect structures with PBEsol, and then, with r²SCAN, the best at each charge that the defect held. A relaxation stops, often at its first step in the second functional, once it is predicted to gain under 4 meV more in the first or 8 meV in the second, and that gain is counted. One that runs out of steps may have up to 50 meV left. The size correction (after Kumagai and Oba) uses a static permittivity of 13.3 to 14.6 by axis.", "Where Ni has a partly filled d or f shell, its levels are less sure, since its structures and spins come from semilocal functionals, and a hybrid too can misplace such a shell.", "An electron that might trap itself beside it wasn't sought. Only the nearest neighbours are listed, so longer bonds may be left out.", "The remaining notes are on the crystal's structure and ground state.", "The gap in r²SCAN is typically 20 to 30% too narrow, by our tests.", "With spin–orbit coupling a gap in r²SCAN is usually too narrow, so it needn't be nearer the real one than the gap without."], "structure": {"cell": {"a": 6.797, "b": 8.027, "c": 6.567}, "sites": [["Hg", "4a", 0.0879, 0.1249, 0], ["Be", "4a", 0.0712, 0.6256, 0.0068], ["Se", "4a", 0.0536, 0.5962, 0.6653], ["Se", "4a", 0.1103, 0.1527, 0.5978]], "relaxed_in": "r²SCAN", "starting_structure": "a calculated one from the Alexandria database"}, "values": {"host_band_gap_eV": 1.92, "stable_charges": [0, -1], "transition_levels": [{"charges": "0/-1", "above_valence_band_eV": 1.51, "below_conduction_band_eV": 0.4}]}, "ground_state": {"method": "r²SCAN", "program": "our DFT code", "energy_above_hull_meV_per_atom": 30, "magnetic_order": "none"}, "notes_on_the_results": {"notes": ["VASP then ran HSE06 on five of the defect's structures and on the perfect cell, with the atoms held. Those are the states that were stable in r²SCAN or might become so, with any other spin that lay lowest in PBEsol but that neither of the two could hold, and the hybrid hasn't tested any other charge. The valence-band top is the perfect cell's highest level, moved by r²SCAN's step from its k-point to the true top, and the gap of 1.9 eV is HSE06's by our DFT code. These values leave out spin–orbit coupling, which narrows the ground state's gap by 0.10 eV.", "As the Fermi level rises through the gap, the defect's charge goes from 0 to −1. (0/−1) lies 1.51 eV above the valence-band top and 0.40 eV below the conduction-band bottom. No positive state was found to be stable in the gap (though the crossing (+1/0) lies only 0.22 eV inside the valence band).", "Counting from the valence-band top, the study from r²SCAN's energies, in the same gap, has (+1/0) at 0.09 eV; (0/−1) at 1.51 eV.", "At a charge of 0, with two unpaired electrons and 87% of the atoms' spin on one Ni, it has 4 Se at 2.44 to 2.51 Å, where Hg had 4 Se at 2.66 to 2.68 Å. At a charge of −1, with one unpaired electron and 96% of the atoms' spin on one Ni, it has 4 Se at 2.43 to 2.49 Å, where Hg had 4 Se at 2.66 to 2.68 Å.", "In HSE06 some of the charge is in a band at a charge of +4 and +2, so those are left out."]}, "run_times": {"this_property": ["Our DFT code, r²SCAN single point (16 atoms, 36 k-points): 16 s on 4 vCPUs (AMD EPYC).", "Our DFT code, HSE06 single point (16 atoms, 54 k-points): 5.3 min on 16 vCPUs (Intel Xeon).", "Our DFT code, r²SCAN single point with band energies (16 atoms, 54 k-points, bands at 4 k-points): 27 s on 4 vCPUs (AMD EPYC).", "Our DFT code, r²SCAN DFPT Γ-point phonons, permittivity and Born charges with their ground state (16 atoms, 72 k-points, further k-points of its own for the field's response): 3.0 min on 16 vCPUs (AMD EPYC).", "pydefect, finite-size charge corrections, 58 runs: 2 to 3 s each on 4 vCPUs (AMD EPYC), summing to 2.5 min.", "Its runs, timed or not, include those on the perfect crystal, and the semilocal search for the defect's structures."]}}